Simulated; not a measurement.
{"property": "capture of carriers at a defect's level", "host": "α-Al₂O₃", "formula": "Al2O3", "space_group": "R-3c", "defect": "N on a site of O next to Si on a site of Al", "symbol": "N_O–Si_Al", "level": "(+3/+2)", "series": ["Capture at the levels of N_O–Si_Al in α-Al₂O₃", "Capture at the (+3/+2) level of N_O in α-Al₂O₃, alone and with a neighbouring defect", "Capture at the (+3/+2) level of Si_Al in α-Al₂O₃, alone and with a neighbouring defect"], "method": "Every value is calculated by DFT, and not measured, in our plane-wave PAW DFT code. Each is under its method's name: the screened hybrid HSE06; DD-r²SCAN, which is r²SCAN with a share of 1/ε∞ = 0.322 of unscreened exact exchange; the middle-range hybrid HISS; or plain r²SCAN, whose gap is too narrow. The cell has 190 sites, on r²SCAN's lattice, with one mean-value k-point and smooth cutoffs centred on 510 eV (HSE06 and HISS) and 540 eV (DD-r²SCAN and r²SCAN). Each charge's start came from a search of many sites, shapes and spins in r²SCAN and HSE06, on an earlier build. HSE06 relaxed those starts. To find two states that a downhill path joins, one charge's structure is then given the other charge and relaxed. Each method relaxed both states at those spins, and followed each along the line through the minima, with closed shells kept unpolarised. Lower electronic states were searched for at both minima's structures, and not at the other points. The points take a looser SCF tolerance than the default, which moved a test's energy by under 0.2 meV. Where the carrier leaves its orbital on the defect, the difference of the two curves is extended as a straight line. Levels have Kumagai and Oba's correction (Phys. Rev. B 89, 195205), and count from that method's own band edges. The ions beyond the cell are added, as a second vibration that a point charge displaces, to the relaxation energies, Huang–Rhys factors, light, barriers and cross-sections. Cross-sections follow Alkauskas, Yan and Van de Walle (Phys. Rev. B 90, 075202), on each method's anharmonic curves. All take HSE06's electron–phonon coupling with the bands within 26 meV of the edge, uncorrected for the cell's charge, and a point charge's Sommerfeld factor at HSE06's harmonic mean mass. That analysis is by our own code. There is no spin–orbit coupling, dispersion term, vibrational entropy or narrowing of the gap by vibrations.", "lab_check": {"result": "This kind missed most of the marks that were set before it was compared with measurements. Only its levels passed. The figures are HSE06's, mostly for Si, Ge and GaN, and no gate oxide or silicon nitride was checked.", "levels": "Passed in HSE06 and DD-r²SCAN, and missed in the other two. 55 of 57 were found, and missed by 0.13 eV on average (10% of the gap), and by up to 0.67. DD-r²SCAN's missed by 0.13, HISS's by 0.18 and r²SCAN's by 0.28. Differences within a host missed by 0.14 eV, which is 90% of their mean size, though those over 0.2 eV had the right sign in 93% of pairs. The only three in oxides (Ga₂O₃ and ZnO) were all about 0.4 eV too shallow (34 to 71% of their depth). HSE06's gaps of GaN and AlN are 8% too narrow, and the other hybrids' 5 to 16% too wide. Oxides' gaps may be further off.", "relaxation_energies": "Missed. 20 were too large by 0.17 eV on average (53% of the measured mean), as an offset and not a factor, and the other hybrids' were larger still. In GaN about 0.07 eV of that comes from how the measured ones are defined. Changes within a host were good to 28%, and those over 0.1 eV had the right sign in 96% of pairs. Ten phonon energies were 37% too low, largely as they leave out the ions beyond the cell.", "light": "Missed. All 16 energies were too low, by 0.45 eV on average (17%; DD-r²SCAN's missed by 12% and HISS's by 11%) and by up to 1.3 in ZnO, though changes over 0.2 eV within a host all had the right sign. Ten widths in GaN were within 11% on average, but their order was unreliable.", "cross_sections": "Missed badly. 30 of 44 got a value. The 16 that release under three times their relaxation energy were off by a median factor of 10, and by up to 10⁵. The other 14 were off by a median factor of about 6,000, and by up to 10¹⁰ or more, nearly all too low, as were all 7 at attractive centres.", "barriers": "Missed. The cross-sections' own had a value for only 11, which missed by 0.02 eV on average, or as much as their size. Of the 16 classical barriers on the curves, 8 were under 0.1 eV, and the rest were 0.12 to 2.3 eV. So a high barrier or a small cross-section here doesn't show that the real capture is slow."}, "known_error": "A random sample, of 69 levels of 25 defects, was repeated in HSE06 in a cell about twice as large, at one k-point. In gaps over 2 eV the levels moved by 0.3% of the gap on average, the relaxation energies by 1.5% of their mean and the barriers by 5% of theirs. In narrower gaps those were 1.3%, 7% and 27%, the last mostly in a few cases. Cross-sections typically moved under twofold, but at worst by over 10⁵ (in Ge). By the later, fuller set of those repeats, about one in nine distances between the minima, and one in seven Huang–Rhys factors, moved by 10% or more. Searching 26 crossings in all coordinates changed their barriers by about 20% of their mean, and lowered 5 by over 0.1 eV. In a small cell, VASP's HSE06 repeated 172 sums of the two relaxation energies to 0.3% of their mean in the wider gaps, and to 0.5% in the narrower. In one more it ended in another electronic state, and was 55% higher. A barrier that rests on an extended curve is rough. Searching 61 defects again, with three times the random moves, found a lower state at 7 of their 183 stable charges (4%).", "definitions": "Q is the mass-weighted distance along the straight line from the higher charge's minimum (x = 0) to the lower's (x = 1). A charge's relaxation energy is its energy at the other's structure above its own minimum. Its phonon energy is from the cell's curvature along Q about that minimum, and its Huang–Rhys factor counts the phonons in its relaxation. A barrier on the curves is the least classical energy at which the two states meet, with the carrier at its band's edge. Tunnelling or a crossing off the line can make a real activation energy far lower, and a repulsive centre's field adds to it. Marcus's is (released − λ)²/4λ, for the mean relaxation energy λ, where the two are within twofold. A capture is inverted if it releases more than the final charge's relaxation energy. Light's energies are vertical ones, between the level and that band's edge. They're given where they lie in the gap and both charges keep the carrier on the defect, and don't show that it glows. A width is at half height, for a Gaussian. It takes one vibration along the line for all those in the cell, and so is narrower than they would give wherever soft and stiff ones both take part. A cross-section is for direct capture by many phonons alone, into one final structure, and is the coefficient over √(3kT/m), with the density-of-states mass. It leaves out capture through excited or hydrogen-like states, other vibrations, Auger capture and light, so a real one can be far larger. The carrier is taken to be in its band, though many oxides trap holes by themselves. A host's atom between the sites, with an empty site beside it, has sometimes just swung aside by about 1 Å, with its bonds whole. A small v is a vacancy.", "notes_with_values_in_HSE06_unless_they_name_another_method": ["Some of these results are doubtful; see the notes after them."], "band_gap_eV": {"HSE06": 8.11, "DD-r²SCAN": 10.15, "HISS": 9.45, "r²SCAN": 7.15}, "level_above_valence_band_eV": {"HSE06": 0.68, "DD-r²SCAN": 1.79, "HISS": 1.32, "r²SCAN": -0.11}, "distance_between_the_minima_u½Å": {"HSE06": 1.59, "DD-r²SCAN": 1.64, "HISS": 1.62, "r²SCAN": 1.56}, "longest_move_of_an_atom_Å": {"HSE06": 0.22, "DD-r²SCAN": 0.23, "HISS": 0.22, "r²SCAN": 0.24}, "part_of_each_relaxation_energy_from_ions_beyond_the_cell_eV": 0.39, "states": [{"charge": 3, "net_spin_μB": 1, "structure_in_HSE06": "One Si lies on a 6-fold site of Al, with 5 O at 1.75 to 1.87 Å and 1 N at 1.89 Å. One N lies 0.61 Å from a 4-fold site of O, with 1 O at 1.41 Å, 1 Si at 1.89 Å and 2 Al at 2.11 to 2.18 Å. Those two atoms are 1.90 Å apart. Of the host's other atoms, these have drawn apart: O–Al from 1.97 to 2.98 Å.", "relaxation_is_a_rough_one_from_an_extended_curve_in": "r²SCAN", "relaxation_energy_eV": {"HSE06": 1.56, "DD-r²SCAN": 1.83, "HISS": 1.83, "r²SCAN": 1.41}, "phonon_energy_meV": {"HSE06": 68, "DD-r²SCAN": 70, "HISS": 70, "r²SCAN": 64}, "Huang_Rhys_factor": {"HSE06": 21.0, "DD-r²SCAN": 24.0, "HISS": 24.0, "r²SCAN": 20.0}}, {"charge": 2, "net_spin_μB": 0, "structure_in_HSE06": "One Si lies on a 6-fold site of Al, with 5 O at 1.76 to 1.91 Å and 1 N at 1.85 Å. One N lies 0.39 Å from a 4-fold site of O, with 1 O at 1.58 Å, 1 Si at 1.85 Å and 3 Al at 2.01 to 2.28 Å. Those two atoms are 1.85 Å apart. Of the host's other atoms, these have drawn apart: O–Al from 1.97 to 2.94 Å.", "relaxation_energy_eV": {"HSE06": 1.76, "DD-r²SCAN": 1.89, "HISS": 1.89, "r²SCAN": 1.66}, "phonon_energy_meV": {"HSE06": 67, "DD-r²SCAN": 68, "HISS": 69, "r²SCAN": 65}, "Huang_Rhys_factor": {"HSE06": 24.0, "DD-r²SCAN": 26.0, "HISS": 25.0, "r²SCAN": 23.0}}], "electron_capture": {"reaction": "N_O–Si_Al(+3) + e⁻ → N_O–Si_Al(+2)", "centre": "attractive", "energy_released_eV": {"HSE06": 7.43, "DD-r²SCAN": 8.36, "HISS": 8.13, "r²SCAN": 7.26}, "barrier_on_the_curves_eV": {"HSE06": "over 2.5", "DD-r²SCAN": "over 2.5", "HISS": "over 2.5", "r²SCAN": "over 2.5"}, "Marcus's_barrier_eV": {"HSE06": "over 2.5", "DD-r²SCAN": "over 2.5", "HISS": "over 2.5", "r²SCAN": "over 2.5"}, "emitted_light_eV": {"HSE06": 5.67, "DD-r²SCAN": 6.46, "HISS": 6.24, "r²SCAN": 5.6}, "its_width_at_0_K_eV": {"HSE06": 0.87, "DD-r²SCAN": 0.89, "HISS": 0.89, "r²SCAN": 0.85}, "doubts_on_the_cross_section": "In HSE06 the capture releases over three times its relaxation energy, where one vibration gives far too little, and other routes usually take over. An attractive centre often captures much faster through its hydrogen-like states.", "direct_multiphonon_cross_section_at_300_K_cm²": {"HSE06": "under 1e-24", "DD-r²SCAN": "under 1e-24", "HISS": "under 1e-24", "r²SCAN": "under 1e-24"}, "in_HSE06": {"coupling_eV_per_u½Å": 0.0075, "coupling_taken_at": "N_O–Si_Al(+2)", "Sommerfeld_factor_at_300_K": 30.0}}, "hole_capture": {"reaction": "N_O–Si_Al(+2) + h⁺ → N_O–Si_Al(+3)", "centre": "repulsive", "energy_released_eV": {"HSE06": 0.68, "DD-r²SCAN": 1.79, "HISS": 1.32, "r²SCAN": -0.11}, "barrier_on_the_curves_eV": {"DD-r²SCAN": 0.0, "HISS": 0.04}, "Marcus's_barrier_eV": {"HSE06": 0.14, "DD-r²SCAN": 0.0, "HISS": 0.04, "r²SCAN": 0.44}, "absorbed_light_that_frees_the_carrier_eV": {"HSE06": 2.44, "DD-r²SCAN": 3.69, "HISS": 3.21, "r²SCAN": 1.55}, "doubts_on_the_cross_section": "A point charge overstates the repulsion of so heavy or weakly screened a carrier.", "direct_multiphonon_cross_section_at_300_K_cm²": {"HSE06": 7.4e-22, "DD-r²SCAN": 6.3e-20, "HISS": 2e-20, "r²SCAN": "under 1e-24"}, "its_range_among_the_hybrids_in_decades": 1.9, "in_HSE06": {"coupling_eV_per_u½Å": 0.044, "coupling_taken_at": "N_O–Si_Al(+3)", "Sommerfeld_factor_at_300_K": 5.9e-06, "coefficient_at_300_K_cm³_per_s": 5.9e-15, "cross_section_cm²": {"150 K": 1.1e-23, "450 K": 7.8e-21}, "its_activation_energy_near_300_K_eV": 0.15}}, "agreement_between_methods": {"the_level_lies": {"in the gap's lower half": "HSE06, DD-r²SCAN and HISS", "outside the gap": "r²SCAN"}, "the_lower_barrier_on_the_curves_is": {"the hole's": "HSE06, DD-r²SCAN, HISS and r²SCAN"}, "the_electron's_capture_is": {"inverted": "HSE06, DD-r²SCAN, HISS and r²SCAN"}, "the_hole's_capture_is": {"not inverted": "HSE06, DD-r²SCAN, HISS and r²SCAN"}, "range_of_λ_among_the_hybrids_as_percent_of_its_mean": 11}, "atoms_in_HSE06": {"orbital_that_takes_the_carrier": "By Löwdin's projections at x = 0.5 and one k-point, which can make like atoms differ, it has 62% on N1 (mostly p), 7% on O1 (mostly p) and 6% on O7 (mostly p), and 1% on the half of the atoms that is furthest from the defect.", "bonds_and_near_distances_that_change_most_Å_from_+3_to_+2": ["Al3–N1 2.601 → 2.281", "O1–N1 1.412 → 1.581", "Al2–N1 2.176 → 2.048", "Al1–N1 2.110 → 2.007", "Al4–O1 2.106 → 2.032", "Al1–O9 1.860 → 1.925"], "columns": "atom | place at x = 0, in Å from the defect's middle | move to x = 1, in Å | moments at x = 0 and 1, in μB | Bader charges likewise", "nearest_atoms": ["Si1 | -0.67 -0.06 0.66 | 0.07 -0.01 -0.05 | 0.02 0.00 | 3.29 3.28", "N1 | 0.67 0.06 -0.66 | 0.17 0.05 0.14 | 0.62 0.00 | -0.78 -1.37", "O1 | 0.34 0.87 -1.77 | 0.00 0.03 -0.03 | 0.10 0.00 | -1.04 -1.18", "O2 | -1.46 1.27 -0.17 | 0.02 -0.01 -0.01 | 0.00 0.00 | -1.71 -1.71", "O3 | -1.28 -1.46 -0.21 | 0.01 -0.02 -0.01 | 0.04 0.00 | -1.68 -1.71", "O4 | -1.96 -0.05 1.87 | 0.02 -0.02 -0.02 | 0.00 0.00 | -1.72 -1.71", "O5 | 0.19 -1.25 1.77 | 0.01 -0.01 0.00 | 0.00 0.00 | -1.70 -1.70", "O6 | 0.19 1.15 1.80 | -0.02 0.02 0.04 | 0.01 0.00 | -1.70 -1.71", "Al1 | 1.92 -1.55 -1.23 | -0.07 0.06 0.03 | 0.02 0.00 | 2.58 2.58", "Al2 | 2.15 1.34 -1.63 | -0.04 -0.02 0.04 | 0.02 0.00 | 2.58 2.58", "O7 | 0.42 -1.54 -2.50 | 0.00 -0.01 -0.01 | 0.05 0.00 | -1.69 -1.72", "O8 | 1.19 2.53 -0.24 | 0.00 0.09 -0.01 | 0.03 0.00 | -1.70 -1.72", "Al3 | 1.93 1.43 1.16 | -0.07 -0.03 -0.10 | 0.02 0.00 | 2.58 2.58", "Al4 | -0.55 -0.22 -3.34 | 0.03 0.03 0.06 | 0.01 0.00 | 2.59 2.58", "O9 | 2.63 -2.73 -2.48 | -0.02 0.01 0.01 | 0.00 0.00 | -1.73 -1.72"]}, "curves_in_HSE06": {"columns": "x | Q in u½Å | the cell's energy in eV above its own minimum, of N_O–Si_Al(+3) | of N_O–Si_Al(+2). Brackets mark a point that the curve leaves out, as one charge's electrons are changing their state there or before it, and a dash one that wasn't obtained.", "points": ["-1.31 | -2.08 | 2.601 | 7.376", "-0.97 | -1.54 | 1.405 | 5.368", "-0.65 | -1.02 | 0.609 | 3.731", "-0.33 | -0.52 | 0.151 | 2.409", "0.00 | 0.00 | 0.000 | 1.365", "0.25 | 0.40 | 0.084 | 0.764", "0.50 | 0.79 | 0.326 | 0.338", "0.75 | 1.19 | 0.703 | 0.084", "1.00 | 1.59 | 1.170 | 0.000", "1.32 | 2.10 | (1.538) | 0.139", "1.67 | 2.65 | – | 0.600", "2.02 | 3.21 | – | 1.403", "2.39 | 3.79 | – | 2.605"]}, "host_crystal": {"primitive_cell_Å": ["-4.7596 0.0000 0.0000", "2.3798 -4.1219 0.0000", "-2.3798 1.3740 4.3321"], "supercell_matrix": [[-2, -3, -1], [0, 2, -1], [3, 0, -1]], "nearest_image_Å": 12.7, "means_over_directions_in_r²SCAN": {"optical_permittivity": 3.1, "static_permittivity": 10.1, "mean_longitudinal_optical_phonon_meV": 108}, "masses_of_one_band_and_valley_in_HSE06": {"electron": {"density_of_states": 0.38, "harmonic_mean": 0.38}, "hole": {"density_of_states": 2.1, "harmonic_mean": 0.9}}}, "notes_on_the_results": {"notes_with_values_in_HSE06_unless_they_name_another_method": ["In the search for starts N_O–Si_Al(+2) had another spin within 0.1 eV, so its spin is undecided.", "In the search for starts this pair at +3 and +2 lay above its separated parts at every Fermi level, so there it isn't bound, and would last only while they can't move.", "In r²SCAN the level lies outside the gap, so one of the two charges would give up its carrier to a band."]}, "run_times": ["HSE06 relaxation and search for lower electronic states in our DFT code, 3 runs (190 atoms): 19 to 22 s each on one H100.", "HSE06 in our DFT code: both charges' relaxations, the points of both curves, and the searches for lower electronic states (190 atoms): 139 s on one H100.", "HSE06 relaxation of the perfect supercell, and band edges in the primitive cell, in our DFT code (190 atoms): 22 s on one H200.", "HSE06 electron–phonon couplings with the band edges in our DFT code (190 atoms): 113 s on one H100.", "DD-r²SCAN in our DFT code: both charges' relaxations, the points of both curves, and the searches for lower electronic states (190 atoms): 191 s on one H100.", "DD-r²SCAN relaxation of the perfect supercell, and band edges in the primitive cell, in our DFT code (190 atoms): 14 s on one H200.", "HISS in our DFT code: both charges' relaxations, the points of both curves, and the searches for lower electronic states (190 atoms): 218 s on one H100.", "HISS relaxation of the perfect supercell, and band edges in the primitive cell, in our DFT code (190 atoms): 28 s on one H200.", "r²SCAN in our DFT code: both charges' relaxations, the points of both curves, and the searches for lower electronic states (190 atoms): 589 s on 32 vCPUs (Intel Xeon 6975P-C).", "r²SCAN relaxation of the perfect supercell, and band edges in the primitive cell, in our DFT code (190 atoms): 12 s on 32 vCPUs (AMD EPYC)."]}